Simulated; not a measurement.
{"material": "amorphous Al₆₂Y₂₁Hf₁₇ oxide", "family": "amorphous high-κ oxides", "design": {"base": "Al", "second": "Hf", "second_percent": 17, "third": "Y", "third_percent": 21, "fourth": null, "fourth_percent": 0, "nitrogen": 0}, "nominal_atomic_percent": {"Al": 23.98, "Hf": 6.58, "O": 61.32, "Y": 8.12}, "method": "One cell of this glass, which learned potentials quenched from the melt and DFT then relaxed. One cell's values scatter about the glass's. Springs kept the hot anions from pairing. So fast a quench leaves more disorder than a real glass has, and the composition may really crystallise or unmix. VASP then calculated the cells in r²SCAN+rVV10 at one k-point, without spin. A cell counts as relaxed if no force is over 0.15 eV/Å. A learned potential proposes how the ions follow a strain or a field, and directions in which it slides are pinned. That can leave one cell's modulus a fifth too high. The moduli are Voigt's averages, an upper bound. Neighbours are counted within 1.32 times the cation's usual distance to its three nearest anions, and their means are over the cations. The mean bond length averages each kind of bond's median. The formation energy is from the elements' crystals and molecules, whose runs had their own cutoff and k-meshes, with no correction. The electrons' responses are plain r²SCAN's. The spectrum is of independent electrons on a finer mesh, with the empty bands raised by HSE06's shift. Tauc's line is fitted where α is 30,000 to 200,000 per cm, and no gap is given where it ends well below the cells' lowest transitions. The index is at 633 nm, from ε∞ in a finite field, with that spectrum's dispersion.", "check_against_measurements": {"summary": "Against measurements on dense films and bulk glasses of oxides and oxynitrides, this method's mean error, and its root-mean-square error in a change, were: density 1% low and 5% (45 cases); Young's modulus 18% low and 21% (29 cases); index 1% high and 3% (34 cases); dielectric constant κ 3% low and 37% (76 cases); Tauc gap 13% low and 23% (31 cases, and 1 with no value). Over amorphous materials of all sorts, they were 1% high and 2% for 50 bond lengths, and 1% high and 13% for 53 coordination numbers. No formation energy or thermal conductivity was compared.", "properties": {"density": {"bar": "met", "least_change_taken_as_resolved": "12%"}, "Young's modulus": {"bar": "missed, with an error in a change of 21% (23% among films), against a bar of 11% and 64% for predicting no change", "least_change_taken_as_resolved": "26%"}, "refractive index": {"bar": "missed, with an error in a change of 4.1% among films, against a bar of 3.5% and 19% for predicting no change", "least_change_taken_as_resolved": "7%"}, "dielectric constant κ": {"bar": "missed, with an error in a change of 37% (45% among films), against a bar of 15% and 90% for predicting no change", "least_change_taken_as_resolved": "57%"}, "Tauc gap": {"bar": "missed, with an error in a change of 23%, against a bar of 9% and 39% for predicting no change", "least_change_taken_as_resolved": "26%"}, "mean bond length": {"bar": "missed, with an error in a change of 2.7% among films, against a bar of 2% and 22% for predicting no change", "least_change_taken_as_resolved": "4%"}, "mean coordination number": {"bar": "missed, with an error in a change of 13% (15% among films), against a bar of 10% and 69% for predicting no change", "least_change_taken_as_resolved": "17%"}}}, "atoms_in_the_cell": {"Al": 24, "Hf": 6, "O": 60, "Y": 8}, "density_g_per_cm3": 4.683, "youngs_modulus_gpa": 134.421, "mean_coordination": 5.105, "mean_bond_length_angstrom": 1.993, "formation_energy_ev_per_atom": -3.446, "static_dielectric_constant": 10.968, "refractive_index": 1.799, "tauc_gap_ev": 5.657, "bulk_modulus_gpa": 113.205, "shear_modulus_gpa": 51.617, "electronic_dielectric_constant": 3.172, "hse06_gap_between_levels_at_gamma_ev": 5.315, "failures": [], "structure_from_the_learned_potential": {"cubic_cell_side_angstrom": 10.647, "positions_angstrom": {"Al": [[2.456, 7.553, 6.762], [1.674, 0.802, 3.493], [7.042, 3.278, 1.231], [5.169, 9.107, 3.794], [4.138, 2.343, 1.867], [10.513, 8.026, 9.854], [2.616, 6.99, 10.117], [2.496, 10.253, 6.47], [5.029, 5.961, 1.309], [9.142, 5.019, 2.498], [9.67, 8.985, 6.894], [3.116, 7.185, 3.607], [4.017, 4.557, 4.089], [6.338, 0.301, 1.549], [7.255, 3.825, 8.998], [0.847, 0.013, 9.043], [7.996, 7.46, 1.113], [5.964, 2.082, 7.195], [0.702, 8.525, 4.39], [5.227, 8.639, 10.578], [0.954, 5.472, 4.687], [5.264, 6.57, 5.545], [7.46, 6.732, 7.628], [10.613, 5.503, 0.212]], "Hf": [[10.005, 2.513, 3.276], [5.609, 9.274, 7.128], [7.961, 7.57, 4.455], [4.63, 1.225, 4.604], [9.597, 2.009, 7.25], [0.943, 5.219, 8.032]], "O": [[4.778, 9.945, 5.314], [7.259, 5.519, 8.791], [10.133, 4.717, 4.038], [0.206, 3.533, 7.134], [6.15, 7.381, 0.929], [3.997, 5.852, 2.827], [9.777, 8.377, 5.178], [2.309, 6.826, 8.391], [5.841, 1.965, 1.486], [7.913, 6.14, 5.995], [0.586, 1.329, 1.989], [8.423, 8.395, 2.603], [1.578, 8.87, 5.861], [3.495, 8.434, 10.419], [7.796, 0.08, 0.651], [5.769, 7.224, 7.075], [9.07, 2.41, 5.228], [0.948, 9.781, 3.204], [5.866, 7.527, 4.152], [1.148, 4.469, 9.947], [5.634, 3.105, 8.633], [6.092, 8.991, 9.132], [1.058, 7.008, 0.334], [1.019, 6.283, 6.273], [6.084, 10.583, 3.301], [9.229, 0.062, 6.742], [3.685, 8.67, 2.94], [10.071, 1.187, 9.144], [3.551, 7.013, 5.378], [1.454, 0.689, 7.4], [3.1, 2.99, 0.686], [8.89, 8.445, 10.568], [9.085, 6.067, 1.072], [8.967, 0.785, 3.162], [8.119, 3.467, 2.681], [0.57, 9.58, 0.024], [4.271, 1.91, 6.5], [7.844, 2.921, 7.522], [6.504, 0.421, 7.588], [6.404, 2.063, 5.33], [5.017, 10.092, 0.852], [10.217, 6.304, 9.16], [0.12, 9.065, 8.327], [7.968, 3.188, 10.433], [5.387, 4.883, 5.159], [2.117, 0.799, 10.036], [3.863, 5.894, 10.63], [5.795, 4.469, 1.1], [7.846, 5.859, 3.402], [2.672, 0.632, 5.032], [7.189, 9.113, 5.592], [2.693, 4.137, 7.812], [1.346, 6.989, 3.714], [10.471, 4.063, 1.551], [2.397, 4.458, 4.726], [4.384, 2.983, 3.496], [8.335, 8.265, 7.805], [0.93, 2.15, 4.396], [3.538, 9.102, 7.369], [3.295, 0.914, 2.607]], "Y": [[7.598, 4.167, 4.974], [7.867, 0.445, 4.939], [2.665, 10.01, 1.005], [3.893, 3.977, 9.588], [2.157, 2.656, 6.285], [8.014, 10.132, 9.201], [0.938, 2.489, 0.174], [9.704, 10.041, 1.658]]}}, "structure_relaxed_by_dft": {"cubic_cell_side_angstrom": 10.632, "positions_angstrom": {"Al": [[2.453, 7.551, 6.758], [1.674, 0.8, 3.487], [7.034, 3.272, 1.236], [5.169, 9.088, 3.795], [4.132, 2.339, 1.865], [10.493, 8.012, 9.831], [2.608, 6.981, 10.111], [2.5, 10.248, 6.466], [5.024, 5.957, 1.319], [9.12, 5.011, 2.497], [9.658, 8.963, 6.88], [3.114, 7.179, 3.606], [4.008, 4.548, 4.086], [6.331, 0.302, 1.55], [7.251, 3.806, 8.984], [0.838, 0.006, 9.02], [7.978, 7.455, 1.108], [5.952, 2.065, 7.183], [0.7, 8.519, 4.384], [5.216, 8.634, 10.561], [0.948, 5.472, 4.679], [5.257, 6.555, 5.552], [7.448, 6.725, 7.627], [10.591, 5.496, 0.214]], "Hf": [[9.996, 2.513, 3.262], [5.612, 9.257, 7.121], [7.949, 7.553, 4.446], [4.624, 1.21, 4.589], [9.596, 1.997, 7.219], [0.936, 5.212, 8.019]], "O": [[4.773, 9.922, 5.309], [7.244, 5.501, 8.784], [10.119, 4.716, 4.031], [0.208, 3.531, 7.119], [6.133, 7.379, 0.933], [3.993, 5.844, 2.83], [9.759, 8.36, 5.166], [2.311, 6.815, 8.382], [5.834, 1.966, 1.494], [7.89, 6.134, 5.992], [0.601, 1.336, 1.986], [8.404, 8.388, 2.599], [1.579, 8.866, 5.85], [3.485, 8.427, 10.405], [7.786, 0.081, 0.651], [5.756, 7.207, 7.084], [9.057, 2.402, 5.213], [0.942, 9.775, 3.2], [5.859, 7.507, 4.159], [1.146, 4.471, 9.935], [5.631, 3.095, 8.616], [6.092, 8.982, 9.125], [1.045, 7.003, 0.331], [1.012, 6.284, 6.264], [6.074, 10.567, 3.297], [9.241, 0.052, 6.702], [3.683, 8.665, 2.94], [10.036, 1.168, 9.119], [3.544, 7.007, 5.378], [1.438, 0.695, 7.383], [3.097, 2.995, 0.686], [8.876, 8.436, 10.552], [9.068, 6.063, 1.075], [8.949, 0.792, 3.137], [8.105, 3.456, 2.68], [0.571, 9.571, 0.009], [4.261, 1.867, 6.505], [7.847, 2.913, 7.509], [6.515, 0.417, 7.576], [6.385, 2.063, 5.33], [5.008, 10.09, 0.846], [10.191, 6.292, 9.142], [0.13, 9.037, 8.3], [7.96, 3.17, 10.421], [5.371, 4.868, 5.166], [2.117, 0.802, 9.999], [3.851, 5.887, 0.002], [5.804, 4.474, 1.103], [7.822, 5.841, 3.399], [2.671, 0.629, 5.02], [7.173, 9.097, 5.581], [2.691, 4.13, 7.805], [1.344, 6.985, 3.709], [10.448, 4.059, 1.548], [2.387, 4.457, 4.72], [4.368, 2.976, 3.495], [8.316, 8.26, 7.788], [0.922, 2.137, 4.4], [3.534, 9.095, 7.365], [3.293, 0.913, 2.603]], "Y": [[7.586, 4.152, 4.979], [7.861, 0.442, 4.925], [2.661, 10.009, 0.991], [3.9, 3.982, 9.571], [2.165, 2.656, 6.273], [8.008, 10.14, 9.188], [0.952, 2.486, 0.162], [9.692, 10.029, 1.645]]}}, "run_times": ["melt and quench on the learned potential PET-MAD-S 1.6 (with VASP's single points, to correct its pressure), 6 runs (98 to 101 atoms): 6,777 to 7,028 s each on 4 vCPUs (AMD EPYC).", "r²SCAN+rVV10 relaxation in VASP, 6 runs (98 to 101 atoms): 225 to 1,073 s each on 16 vCPUs (AMD EPYC, Intel Xeon).", "r²SCAN response to a field in VASP, 4 runs (98 to 101 atoms): 747 to 1,093 s each on 16 vCPUs (AMD EPYC, Intel Xeon).", "r²SCAN+rVV10 force constants in VASP, 4 runs (98 to 101 atoms): 444 to 635 s each on 16 vCPUs (AMD EPYC, Intel Xeon).", "r²SCAN+rVV10 elastic constants in VASP, 6 runs (98 to 101 atoms): 593 to 888 s each on 16 vCPUs (AMD EPYC, Intel Xeon).", "HSE06 levels in VASP, 4 runs (98 to 101 atoms): 177 to 400 s each on 16 vCPUs (AMD EPYC).", "r²SCAN optical spectrum in VASP, 4 runs (98 to 101 atoms): 444 to 1,211 s each on 16 vCPUs (AMD EPYC, Intel Xeon)."]}